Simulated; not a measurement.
{"formula": "ZnRh2Se4", "space_group": "Fd-3m", "property": "large polarons", "method": {"name": "r²SCAN, by Fröhlich's model and Feynman's solution of it, from the band masses, the Born charges and the vibrations at Γ", "program": "dft", "known_error": "In our tests on six simple semiconductors and halides, the electrons' coupling lay within 20% of the value that follows from measurements in five (listed by Devreese, arXiv:cond-mat/0004497) and was half of it in CuCl (whose measured phonon we took from memory), and holes, edges of d or f bands and compounds of Pb, Bi or Po weren't tested."}, "notes": ["Spin–orbit coupling is left out. Where an edge is made of the levels of Se, other than s levels, it can change that carrier's mass severalfold, and the other values change with the mass.", "Masses are in electron masses, at the polar phonons' energy from each band edge, and α is the Fröhlich coupling. The model leaves out short-range forces, which can trap a carrier whatever its α.", "Here k is in the reciprocal vectors of the cell that is given."], "caution": "Some of these results are doubtful; see the notes after them.", "values": {"electron_frohlich_coupling": 0.069, "electron_polaron_binding_meV": 1.3, "electron_polaron_mass_m_e": 0.3, "hole_frohlich_coupling": 0.157, "hole_polaron_binding_meV": 3.1, "hole_polaron_mass_m_e": 1.3, "mean_longitudinal_polar_phonon_meV": 19}, "structure": {"origin_choice": 2, "cell": {"a": 10.454}, "sites": [["Zn", "8a", 0.125, 0.125, 0.125], ["Rh", "16d", 0.5, 0.5, 0.5], ["Se", "32e", 0.2623, 0.2623, 0.2623]], "relaxed_in": "r²SCAN", "starting_structure": "a calculated one, made by putting other elements into a structure from the Materials Project or the Crystallography Open Database and relaxing it with the learned potential PET-OMat"}, "ground_state": {"method": "r²SCAN", "program": "dft", "energy_above_hull_meV_per_atom": 5, "magnetic_order": "none"}, "notes_on_the_results": {"notes": ["ε∞ is 14.38 and ε₀ is 15.4, and 1/ε∞ − 1/ε₀, as a mean over directions, is 0.00470. The longitudinal polar modes that screen most lie between 14 and 34 meV.", "Electrons, at a point near k = (0.87, 0.02, 0): the conductivity mass is 0.29, and α uses ⟨√m⟩² = 0.30. Summed over the polar modes, α is 0.07, and with a mean phonon of 19 meV the length √(ħ/2mω) is 25.7 Å. The polaron is bound by 1.3 meV, and its mass is 0.30.", "Holes, at a point near k = (0.56, 0.56, 0): the conductivity mass is 1.2, and α uses ⟨√m⟩² = 1.6. Summed over the polar modes, α is 0.16, and with a mean phonon of 19 meV the length √(ħ/2mω) is 11.2 Å. The polaron is bound by 3.1 meV, and its mass is 1.3. With the band's anisotropy, the coupling is taken to add to the polaron's mass as α = 0.20 would in a round band. By direction and band, the masses run from about 0.56 to 4.5 or more, so one mass stands for them only roughly.", "With so narrow a calculated gap, ε∞ and a light band's mass can be far off, and the polarons' values with them.", "The remaining notes are on the crystal's structure and ground state.", "At its size, the gap in r²SCAN is typically 20 to 40% too narrow, by our tests, and can be under half the real one."]}, "run_times": {"this_property": ["r²SCAN DFPT Γ-point phonons, permittivity and Born charges with their ground state (14 atoms, 5×5×5 k-mesh, further k-points of its own for the field's response): 72 s on 16 vCPUs (AMD EPYC).", "r²SCAN single point with band energies, 2 runs (14 atoms, 5×5×5 k-mesh): 17 s (bands at 106 k-points) and 24 s (bands at 204 k-points) on 16 vCPUs (Intel Xeon).", "r²SCAN single point with band energies, 2 runs (14 atoms, 5×5×5 k-mesh, bands at 1 k-point): 8 s each on 4 vCPUs (Intel Xeon).", "Together these used 31 vCPU-minutes."]}}